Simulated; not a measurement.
{"material": "amorphous Si₆₅Ge₂₄Zr₁₁ oxide", "family": "silicate glasses and oxynitrides", "design": {"base": "Si", "second": "Zr", "second_percent": 11, "third": "Ge", "third_percent": 24, "fourth": null, "fourth_percent": 0, "nitrogen": 0}, "nominal_atomic_percent": {"Ge": 8.0, "O": 66.67, "Si": 21.67, "Zr": 3.67}, "method": "One cell of this glass, which learned potentials quenched from the melt and DFT then relaxed. One cell's values scatter about the glass's. Springs kept the hot anions from pairing. So fast a quench leaves more disorder than a real glass has, and the composition may really crystallise or unmix. VASP then calculated the cells in r²SCAN+rVV10 at one k-point, without spin. A cell counts as relaxed if no force is over 0.15 eV/Å. A learned potential proposes how the ions follow a strain or a field, and directions in which it slides are pinned. That can leave one cell's modulus a fifth too high. The moduli are Voigt's averages, an upper bound. Neighbours are counted within 1.32 times the cation's usual distance to its three nearest anions, and their means are over the cations. The mean bond length averages each kind of bond's median. The formation energy is from the elements' crystals and molecules, whose runs had their own cutoff and k-meshes, with no correction. The electrons' responses are plain r²SCAN's. The spectrum is of independent electrons on a finer mesh, with the empty bands raised by HSE06's shift. Tauc's line is fitted where α is 30,000 to 200,000 per cm, and no gap is given where it ends well below the cells' lowest transitions. The index is at 633 nm, from ε∞ in a finite field, with that spectrum's dispersion.", "check_against_measurements": {"summary": "Against measurements on dense films and bulk glasses of oxides and oxynitrides, this method's mean error, and its root-mean-square error in a change, were: density 1% low and 5% (45 cases); Young's modulus 18% low and 21% (29 cases); index 1% high and 3% (34 cases); dielectric constant κ 3% low and 37% (76 cases); Tauc gap 13% low and 23% (31 cases, and 1 with no value). Over amorphous materials of all sorts, they were 1% high and 2% for 50 bond lengths, and 1% high and 13% for 53 coordination numbers. No formation energy or thermal conductivity was compared.", "properties": {"density": {"bar": "met", "least_change_taken_as_resolved": "12%"}, "Young's modulus": {"bar": "missed, with an error in a change of 21% (23% among films), against a bar of 11% and 64% for predicting no change", "least_change_taken_as_resolved": "26%"}, "refractive index": {"bar": "missed, with an error in a change of 4.1% among films, against a bar of 3.5% and 19% for predicting no change", "least_change_taken_as_resolved": "7%"}, "dielectric constant κ": {"bar": "missed, with an error in a change of 37% (45% among films), against a bar of 15% and 90% for predicting no change", "least_change_taken_as_resolved": "57%"}, "Tauc gap": {"bar": "missed, with an error in a change of 23%, against a bar of 9% and 39% for predicting no change", "least_change_taken_as_resolved": "26%"}, "mean bond length": {"bar": "missed, with an error in a change of 2.7% among films, against a bar of 2% and 22% for predicting no change", "least_change_taken_as_resolved": "4%"}, "mean coordination number": {"bar": "missed, with an error in a change of 13% (15% among films), against a bar of 10% and 69% for predicting no change", "least_change_taken_as_resolved": "17%"}}}, "atoms_in_the_cell": {"Ge": 8, "O": 66, "Si": 22, "Zr": 3}, "density_g_per_cm3": 2.772, "youngs_modulus_gpa": 60.619, "mean_coordination": 4.152, "mean_bond_length_angstrom": 1.705, "formation_energy_ev_per_atom": -2.709, "static_dielectric_constant": 4.625, "refractive_index": 1.544, "tauc_gap_ev": 6.186, "bulk_modulus_gpa": 34.825, "shear_modulus_gpa": 25.051, "electronic_dielectric_constant": 2.351, "hse06_gap_between_levels_at_gamma_ev": 5.758, "failures": [], "structure_from_the_learned_potential": {"cubic_cell_side_angstrom": 11.511, "positions_angstrom": {"Ge": [[1.969, 2.631, 8.037], [6.35, 6.487, 8.391], [9.841, 10.256, 8.166], [9.673, 8.545, 5.183], [3.576, 3.473, 3.546], [1.099, 10.225, 10.052], [4.373, 3.911, 6.481], [6.409, 3.431, 8.771]], "O": [[1.266, 7.631, 6.161], [5.694, 8.498, 0.003], [1.904, 0.991, 7.437], [5.736, 0.62, 10.059], [1.644, 5.479, 8.791], [0.855, 11.369, 11.336], [1.45, 8.678, 10.854], [4.813, 0.241, 0.972], [3.89, 7.891, 5.901], [6.963, 0.07, 7.792], [7.167, 7.568, 9.518], [9.59, 9.472, 6.649], [2.974, 2.702, 9.451], [2.34, 9.896, 1.463], [9.798, 5.939, 0.687], [4.339, 2.068, 2.852], [2.57, 10.731, 9.297], [10.788, 3.415, 4.325], [6.35, 7.489, 6.956], [0.177, 11.16, 2.386], [10.641, 9.414, 4.038], [5.527, 9.691, 9.135], [8.765, 9.517, 9.318], [2.7, 3.629, 6.799], [8.062, 2.213, 3.084], [3.509, 4.871, 2.53], [8.307, 1.955, 6.319], [2.493, 10.003, 6.692], [0.817, 6.161, 11.233], [0.958, 5.428, 4.758], [10.192, 0.473, 4.406], [7.358, 11.053, 0.369], [2.637, 8.005, 8.342], [10.385, 6.987, 5.254], [8.07, 8.215, 4.597], [3.147, 4.944, 11.014], [10.372, 7.803, 10.499], [9.182, 1.362, 0.845], [4.734, 3.743, 4.82], [10.574, 5.265, 9.63], [8.275, 8.514, 0.379], [5.43, 2.897, 7.42], [0.36, 3.252, 8.325], [9.889, 10.372, 11.425], [4.389, 0.073, 7.752], [0.69, 4.548, 2.3], [5.941, 6.684, 4.51], [1.946, 3.085, 4.084], [7.125, 6.235, 0.623], [5.336, 3.78, 10.086], [6.624, 8.091, 2.422], [9.525, 0.456, 8.096], [4.832, 7.028, 9.383], [7.743, 2.328, 8.9], [2.315, 0.955, 1.708], [8.173, 6.033, 2.953], [11.239, 5.529, 7.093], [1.383, 7.487, 2.005], [8.34, 3.944, 1.195], [9.085, 10.741, 2.379], [4.788, 5.599, 6.807], [3.228, 7.374, 0.368], [3.807, 2.594, 0.362], [11.484, 10.046, 8.743], [7.155, 4.974, 8.384], [6.683, 2.02, 0.691]], "Si": [[9.306, 8.985, 10.754], [8.06, 2.396, 1.474], [7.237, 7.214, 3.645], [0.18, 4.88, 8.492], [3.792, 3.527, 10.58], [6.149, 0.591, 0.123], [2.814, 11.191, 7.76], [5.659, 11.248, 8.689], [10.416, 10.825, 3.311], [10.744, 6.265, 10.92], [2.091, 8.413, 0.903], [0.673, 4.096, 3.855], [0.26, 6.398, 5.834], [8.387, 5.53, 1.384], [5.2, 6.95, 5.926], [8.906, 11.262, 0.861], [1.396, 11.217, 1.352], [8.128, 1.218, 7.741], [6.897, 7.834, 0.86], [2.572, 8.366, 6.78], [5.771, 8.328, 9.925], [3.829, 1.436, 1.468]], "Zr": [[9.296, 2.167, 4.609], [2.588, 6.782, 9.912], [2.072, 5.654, 1.394]]}}, "structure_relaxed_by_dft": {"cubic_cell_side_angstrom": 11.484, "positions_angstrom": {"Ge": [[1.967, 2.627, 8.028], [6.327, 6.466, 8.365], [9.829, 10.226, 8.143], [9.643, 8.51, 5.159], [3.596, 3.457, 3.55], [1.113, 10.204, 10.026], [4.388, 3.892, 6.489], [6.42, 3.415, 8.778]], "O": [[1.229, 7.617, 6.143], [5.671, 8.504, 11.48], [1.89, 0.994, 7.414], [5.692, 0.642, 10.011], [1.635, 5.465, 8.782], [0.863, 11.361, 11.302], [1.458, 8.657, 10.836], [4.798, 0.231, 0.961], [3.855, 7.849, 5.889], [6.966, 0.069, 7.776], [7.146, 7.551, 9.499], [9.58, 9.438, 6.626], [2.976, 2.697, 9.441], [2.329, 9.882, 1.469], [9.768, 5.944, 0.698], [4.361, 2.046, 2.864], [2.584, 10.71, 9.267], [10.776, 3.387, 4.312], [6.337, 7.488, 6.938], [0.153, 11.144, 2.367], [10.607, 9.374, 4.004], [5.499, 9.673, 9.092], [8.734, 9.502, 9.29], [2.706, 3.636, 6.8], [8.036, 2.205, 3.064], [3.533, 4.857, 2.535], [8.289, 1.982, 6.331], [2.47, 9.981, 6.66], [0.816, 6.154, 11.219], [0.967, 5.4, 4.751], [10.138, 0.461, 4.398], [7.345, 11.029, 0.317], [2.607, 8.002, 8.324], [10.341, 6.943, 5.216], [8.029, 8.201, 4.593], [3.141, 4.944, 10.997], [10.35, 7.784, 10.457], [9.165, 1.365, 0.826], [4.757, 3.747, 4.824], [10.541, 5.243, 9.623], [8.251, 8.495, 0.379], [5.438, 2.869, 7.428], [0.353, 3.236, 8.32], [9.881, 10.344, 11.387], [4.38, 0.083, 7.696], [0.709, 4.507, 2.286], [5.909, 6.655, 4.501], [1.968, 3.061, 4.093], [7.085, 6.224, 0.615], [5.334, 3.797, 10.077], [6.587, 8.081, 2.416], [9.531, 0.459, 8.075], [4.805, 7.013, 9.361], [7.756, 2.313, 8.923], [2.308, 0.968, 1.723], [8.136, 6.023, 2.946], [11.197, 5.514, 7.081], [1.393, 7.454, 2.014], [8.316, 3.941, 1.175], [9.042, 10.712, 2.357], [4.803, 5.585, 6.833], [3.24, 7.362, 0.376], [3.802, 2.598, 0.384], [11.473, 10.001, 8.716], [7.158, 4.959, 8.368], [6.662, 2.017, 0.668]], "Si": [[9.28, 8.96, 10.721], [8.039, 2.394, 1.453], [7.198, 7.201, 3.639], [0.168, 4.864, 8.481], [3.795, 3.525, 10.571], [6.125, 0.589, 0.096], [2.807, 11.166, 7.721], [5.64, 11.228, 8.645], [10.371, 10.793, 3.293], [10.716, 6.253, 10.904], [2.097, 8.394, 0.917], [0.692, 4.067, 3.846], [0.244, 6.369, 5.812], [8.353, 5.524, 1.377], [5.184, 6.938, 5.919], [8.886, 11.237, 0.836], [1.386, 11.206, 1.353], [8.128, 1.218, 7.744], [6.864, 7.826, 0.855], [2.539, 8.346, 6.757], [5.749, 8.317, 9.891], [3.828, 1.428, 1.478]], "Zr": [[9.258, 2.167, 4.604], [2.581, 6.779, 9.892], [2.089, 5.627, 1.391]]}}, "run_times": ["melt and quench on the learned potential PET-MAD-S 1.6 (with VASP's single points, to correct its pressure), 6 runs (99 to 102 atoms): 7,019 to 9,919 s each on 4 vCPUs (AMD EPYC).", "r²SCAN+rVV10 relaxation in VASP, 6 runs (99 to 102 atoms): 550 to 1,541 s each on 16 vCPUs (AMD EPYC, Intel Xeon).", "r²SCAN response to a field in VASP, 4 runs (99 to 102 atoms): 1,474 to 3,152 s each on 16 vCPUs (AMD EPYC).", "r²SCAN+rVV10 force constants in VASP, 4 runs (99 to 102 atoms): 1,177 to 1,737 s each on 16 vCPUs (AMD EPYC).", "r²SCAN+rVV10 elastic constants in VASP, 6 runs (99 to 102 atoms): 1,809 to 3,466 s each on 16 vCPUs (AMD EPYC).", "HSE06 levels in VASP, 4 runs (99 to 102 atoms): 180 to 354 s each on 16 vCPUs (AMD EPYC).", "r²SCAN optical spectrum in VASP, 4 runs (99 to 102 atoms): 574 to 1,047 s each on 16 vCPUs (AMD EPYC, Intel Xeon).", "r²SCAN response to a field in VASP (again, by damped steps, as the Born charges had missed their sum rule) (99 atoms): 2,205 s on 16 vCPUs (AMD EPYC)."]}